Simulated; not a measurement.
{"material": "Si₀.₁₅₆₂₅Ge₀.₈₄₃₇₅/Si₀.₉₃₇₅Ge₀.₀₆₂₅ on Si₀.₉₀₆₂₅Sn₀.₀₉₃₇₅(001)", "family": "junctions of silicon, germanium and tin", "design": {"substrate": "Si0.90625Sn0.09375", "face": "001", "first": "Si0.15625Ge0.84375", "second": "Si0.9375Ge0.0625"}, "junction": "Si₀.₁₅₆₂₅Ge₀.₈₄₃₇₅/Si₀.₉₃₇₅Ge₀.₀₆₂₅ on Si₀.₉₀₆₂₅Sn₀.₀₉₃₇₅(001)", "substrate": "Si0.90625Sn0.09375", "face": "001", "method": "VASP. Each layer is strained to the substrate's lattice and relaxed in r²SCAN+rVV10. Its band edges are HSE06's, plus the shift that spin–orbit coupling gives the valence edge in r²SCAN. A superlattice of the two, relaxed in r²SCAN, lines them up. An alloy's conduction edge is the centre of its lowest unfolded valley. Its valence edge comes from the centre of its cell's three top levels, split again by the standard three-band formula, with its parents' calculated splitting under this strain and the cell's own strength of spin–orbit coupling.", "check_against_measurements": {"summary": "Against 19 measured junctions on (001), the barrier for holes missed by 0.10 eV on average, which passed narrowly. Most were measured by only one laboratory each, 17 have pure silicon as one side, and only three differ in tin, by up to 10%. The four barriers for electrons all join silicon to alloys with at most 35% germanium, so those in germanium-rich or tin alloys are unchecked, as are junctions of germanium with its tin alloys, the (110) face and the gaps.", "properties": {"barrier for holes": {"bar": "met", "least_change_taken_as_resolved": "0.2 eV"}, "barrier for electrons": {"bar": "missed, with only four measured junctions against the six needed, though those were 0.05 eV off on average", "least_change_taken_as_resolved": "0.2 eV"}}}, "limits": "The atoms are at rest and the interfaces abrupt. Each layer is taken as coherent and uniform, whether or not it could be grown so. This method's gaps are mostly too small, by up to about 0.3 eV in cubic III–V compounds, 0.5 in cubic II–VI ones and 0.9 in ZnO, so it can close a narrow gap that is really open. Against the centre of the top levels in cells of 256 atoms, in r²SCAN without spin–orbit coupling, an alloy's valence edge was mostly within 0.04 eV, but up to 0.12 too low in alloys of very unlike anions, whose highest, partly localised level lay up to 0.18 above it. The small cell also mixes the valleys, so the conduction edge can lie 0.3 eV above the cell's lowest level, and is then uncertain by about 0.1.", "definition": "A barrier is the step in energy that a carrier meets in passing from the first layer into the second, as the mean of the superlattice's two interfaces. For electrons it is the second layer's conduction edge less the first's, and for holes the first layer's valence edge less the second's.", "barriers_eV": {"HSE06": {"electrons": -0.563, "holes": 0.528}, "HSE06 with spin–orbit coupling": {"electrons": -0.563, "holes": 0.609}}, "alignment_as_calculated": "of type II, with electrons in the second layer and holes in the first, whose edges lie 0.22 eV apart", "first_layer": {"material": "Si0.15625Ge0.84375", "cell": "one special quasirandom structure of 32 atoms", "unstrained_a_by_Vegards_law_A": 5.616, "mean_strain_in_plane_percent": -1.44, "strain_along_growth_axis_percent": 0.95, "mean_tensile_stress_in_plane_GPa": -2.2, "mean_bond_lengths_A": {"Ge–Ge": 2.429, "Si–Ge": 2.389, "Si–Si": 2.352}, "band_gap_eV": {"HSE06": 0.867, "HSE06 with spin–orbit coupling": 0.781}, "HSE06_valleys_above_conduction_edge_eV": {"Δ": [0.0, 0.0, 0.21], "L": [0.1, 0.12, 0.11, 0.12], "X": [0.13, 0.14, 0.33], "Γ": [0.65]}, "splitting_of_top_two_valence_bands_from_its_parents_under_this_strain_eV": 0.1, "small_cells_own_highest_level_above_the_valence_edge_eV": -0.002, "structure_before_relaxing": {"cell_A": [[7.828, 0.0, 0.0], [0.0, 7.828, 0.0], [0.0, 0.0, 11.386]], "symbols": ["Si", "Ge", "Ge", "Ge", "Si", "Ge", "Ge", "Ge", "Ge", "Ge", "Ge", "Ge", "Si", "Ge", "Ge", "Ge", "Ge", "Ge", "Si", "Si", "Ge", "Ge", "Ge", "Ge", "Ge", "Ge", "Ge", "Ge", "Ge", "Ge", "Ge", "Ge"], "positions_A": [[0.0, 0.0, 0.712], [1.957, 0.0, 2.135], [1.957, 1.957, 3.558], [0.0, 1.957, 4.982], [0.0, 0.0, 6.405], [1.957, 0.0, 7.828], [1.957, 1.957, 9.251], [0.0, 1.957, 10.675], [0.0, 3.914, 0.712], [1.957, 3.914, 2.135], [1.957, 5.871, 3.558], [0.0, 5.871, 4.982], [0.0, 3.914, 6.405], [1.957, 3.914, 7.828], [1.957, 5.871, 9.251], [0.0, 5.871, 10.675], [3.914, 0.0, 0.712], [5.871, 0.0, 2.135], [5.871, 1.957, 3.558], [3.914, 1.957, 4.982], [3.914, 0.0, 6.405], [5.871, 0.0, 7.828], [5.871, 1.957, 9.251], [3.914, 1.957, 10.675], [3.914, 3.914, 0.712], [5.871, 3.914, 2.135], [5.871, 5.871, 3.558], [3.914, 5.871, 4.982], [3.914, 3.914, 6.405], [5.871, 3.914, 7.828], [5.871, 5.871, 9.251], [3.914, 5.871, 10.675]]}, "structure_after_relaxing": {"cell_A": [[7.828, 0.0, 0.0], [0.0, 7.828, 0.0], [0.0, 0.0, 11.338]], "symbols": ["Si", "Ge", "Ge", "Ge", "Si", "Ge", "Ge", "Ge", "Ge", "Ge", "Ge", "Ge", "Si", "Ge", "Ge", "Ge", "Ge", "Ge", "Si", "Si", "Ge", "Ge", "Ge", "Ge", "Ge", "Ge", "Ge", "Ge", "Ge", "Ge", "Ge", "Ge"], "positions_A": [[-0.005, 0.009, 0.721], [1.929, 0.005, 2.115], [1.972, 1.952, 3.572], [-0.027, 1.957, 4.983], [-0.004, 0.005, 6.372], [1.934, 0.008, 7.76], [1.944, 1.953, 9.206], [-0.0, 1.93, 10.652], [-0.006, 3.906, 0.72], [1.956, 3.909, 2.138], [1.943, 5.875, 3.548], [-0.001, 5.871, 5.008], [-0.004, 3.908, 6.372], [1.93, 3.906, 7.767], [1.948, 5.875, 9.201], [-0.004, 5.899, 10.659], [3.918, 0.004, 0.715], [5.898, 0.032, 2.138], [5.858, 1.952, 3.571], [3.94, 1.952, 4.932], [3.918, 0.031, 6.349], [5.895, 0.004, 7.767], [5.884, 1.953, 9.206], [3.914, 1.956, 10.617], [3.919, 3.91, 0.715], [5.871, 3.882, 2.162], [5.884, 5.875, 3.548], [3.914, 5.875, 4.953], [3.919, 3.883, 6.349], [5.899, 3.91, 7.773], [5.88, 5.875, 9.201], [3.918, 5.871, 10.623]]}}, "second_layer": {"material": "Si0.9375Ge0.0625", "cell": "one special quasirandom structure of 32 atoms", "unstrained_a_by_Vegards_law_A": 5.445, "mean_strain_in_plane_percent": 1.65, "strain_along_growth_axis_percent": -1.32, "mean_tensile_stress_in_plane_GPa": 2.9, "mean_bond_lengths_A": {"Si–Ge": 2.402, "Si–Si": 2.37}, "band_gap_eV": {"HSE06": 0.832, "HSE06 with spin–orbit coupling": 0.828}, "HSE06_valleys_above_conduction_edge_eV": {"Δ": [0.28, 0.28, 0.0], "X": [0.39, 0.39, 0.15], "L": [1.05, 1.05, 1.05, 1.05], "Γ": [2.23]}, "splitting_of_top_two_valence_bands_from_its_parents_under_this_strain_eV": 0.191, "small_cells_own_highest_level_above_the_valence_edge_eV": 0.002, "structure_before_relaxing": {"cell_A": [[7.828, 0.0, 0.0], [0.0, 7.828, 0.0], [0.0, 0.0, 10.723]], "symbols": ["Si", "Si", "Si", "Si", "Si", "Si", "Si", "Si", "Si", "Si", "Si", "Si", "Si", "Si", "Si", "Si", "Si", "Si", "Si", "Si", "Si", "Ge", "Si", "Si", "Si", "Si", "Si", "Si", "Si", "Si", "Si", "Ge"], "positions_A": [[0.0, 0.0, 0.67], [1.957, 0.0, 2.011], [1.957, 1.957, 3.351], [0.0, 1.957, 4.692], [0.0, 0.0, 6.032], [1.957, 0.0, 7.372], [1.957, 1.957, 8.713], [0.0, 1.957, 10.053], [0.0, 3.914, 0.67], [1.957, 3.914, 2.011], [1.957, 5.871, 3.351], [0.0, 5.871, 4.692], [0.0, 3.914, 6.032], [1.957, 3.914, 7.372], [1.957, 5.871, 8.713], [0.0, 5.871, 10.053], [3.914, 0.0, 0.67], [5.871, 0.0, 2.011], [5.871, 1.957, 3.351], [3.914, 1.957, 4.692], [3.914, 0.0, 6.032], [5.871, 0.0, 7.372], [5.871, 1.957, 8.713], [3.914, 1.957, 10.053], [3.914, 3.914, 0.67], [5.871, 3.914, 2.011], [5.871, 5.871, 3.351], [3.914, 5.871, 4.692], [3.914, 3.914, 6.032], [5.871, 3.914, 7.372], [5.871, 5.871, 8.713], [3.914, 5.871, 10.053]]}, "structure_after_relaxing": {"cell_A": [[7.828, 0.0, 0.0], [0.0, 7.828, 0.0], [0.0, 0.0, 10.747]], "symbols": ["Si", "Si", "Si", "Si", "Si", "Si", "Si", "Si", "Si", "Si", "Si", "Si", "Si", "Si", "Si", "Si", "Si", "Si", "Si", "Si", "Si", "Ge", "Si", "Si", "Si", "Si", "Si", "Si", "Si", "Si", "Si", "Ge"], "positions_A": [[-0.0, 0.001, 0.671], [1.954, 0.004, 2.019], [1.953, 1.961, 3.358], [0.004, 1.96, 4.697], [0.024, 0.003, 6.02], [1.953, 0.003, 7.383], [1.956, 1.958, 8.732], [0.003, 1.961, 10.08], [0.004, 3.913, 0.676], [1.954, 3.91, 2.02], [1.958, 5.867, 3.352], [0.004, 5.868, 4.696], [0.001, 3.91, 6.04], [1.953, 3.911, 7.383], [1.933, 5.87, 8.712], [0.003, 5.867, 10.079], [3.914, 0.024, 0.69], [5.874, 0.004, 2.02], [5.874, 1.956, 3.364], [3.91, 1.96, 4.698], [3.89, -0.0, 6.026], [5.875, 0.004, 7.383], [5.871, 1.981, 8.751], [3.911, 1.961, 10.08], [3.91, 3.889, 0.696], [5.874, 3.91, 2.021], [5.87, 5.871, 3.358], [3.91, 5.868, 4.697], [3.913, 3.914, 6.046], [5.875, 3.911, 7.384], [5.894, 5.847, 8.732], [3.91, 5.867, 10.08]]}}, "superlattice_before_relaxing": {"cell_A": [[7.828, 0.0, 0.0], [0.0, 7.828, 0.0], [0.0, 0.0, 33.127]], "symbols": ["Si", "Ge", "Ge", "Ge", "Si", "Ge", "Ge", "Ge", "Ge", "Ge", "Ge", "Ge", "Si", "Ge", "Ge", "Ge", "Ge", "Ge", "Si", "Si", "Ge", "Ge", "Ge", "Ge", "Ge", "Ge", "Ge", "Ge", "Ge", "Ge", "Ge", "Ge", "Si", "Ge", "Ge", "Ge", "Ge", "Ge", "Ge", "Ge", "Ge", "Ge", "Si", "Si", "Ge", "Ge", "Ge", "Ge", "Si", "Si", "Si", "Si", "Si", "Si", "Si", "Si", "Si", "Si", "Si", "Si", "Si", "Si", "Si", "Si", "Si", "Si", "Si", "Si", "Si", "Ge", "Si", "Si", "Si", "Si", "Si", "Si", "Si", "Si", "Si", "Ge", "Si", "Si", "Si", "Si", "Si", "Si", "Si", "Si", "Si", "Si", "Si", "Si", "Si", "Si", "Si", "Si"], "positions_A": [[7.822, 0.009, 0.721], [1.929, 0.005, 2.115], [1.972, 1.952, 3.572], [7.801, 1.957, 4.983], [7.824, 0.005, 6.372], [1.934, 0.008, 7.76], [1.944, 1.953, 9.206], [7.827, 1.93, 10.652], [7.822, 3.906, 0.72], [1.956, 3.909, 2.138], [1.943, 5.875, 3.548], [7.827, 5.871, 5.008], [7.824, 3.908, 6.372], [1.93, 3.906, 7.767], [1.948, 5.875, 9.201], [7.823, 5.899, 10.659], [3.918, 0.004, 0.715], [5.898, 0.032, 2.138], [5.858, 1.952, 3.571], [3.94, 1.952, 4.932], [3.918, 0.031, 6.349], [5.895, 0.004, 7.767], [5.884, 1.953, 9.206], [3.914, 1.956, 10.617], [3.919, 3.91, 0.715], [5.871, 3.882, 2.162], [5.884, 5.875, 3.548], [3.914, 5.875, 4.953], [3.919, 3.883, 6.349], [5.899, 3.91, 7.773], [5.88, 5.875, 9.201], [3.918, 5.871, 10.623], [7.822, 0.009, 12.06], [1.929, 0.005, 13.453], [1.972, 1.952, 14.91], [7.801, 1.957, 16.321], [7.822, 3.906, 12.058], [1.956, 3.909, 13.476], [1.943, 5.875, 14.887], [7.827, 5.871, 16.346], [3.918, 0.004, 12.053], [5.898, 0.032, 13.476], [5.858, 1.952, 14.909], [3.94, 1.952, 16.27], [3.919, 3.91, 12.053], [5.871, 3.882, 13.5], [5.884, 5.875, 14.886], [3.914, 5.875, 16.292], [7.827, 0.001, 17.678], [1.954, 0.004, 19.026], [1.953, 1.961, 20.366], [0.004, 1.96, 21.704], [0.024, 0.003, 23.027], [1.953, 0.003, 24.39], [1.956, 1.958, 25.739], [0.003, 1.961, 27.087], [0.004, 3.913, 17.684], [1.954, 3.91, 19.027], [1.958, 5.867, 20.36], [0.004, 5.868, 21.703], [0.001, 3.91, 23.047], [1.953, 3.911, 24.391], [1.933, 5.87, 25.719], [0.003, 5.867, 27.086], [3.914, 0.024, 17.698], [5.874, 0.004, 19.027], [5.874, 1.956, 20.372], [3.91, 1.96, 21.705], [3.89, 7.827, 23.033], [5.875, 0.004, 24.39], [5.871, 1.981, 25.759], [3.911, 1.961, 27.088], [3.91, 3.889, 17.704], [5.874, 3.91, 19.028], [5.87, 5.871, 20.366], [3.91, 5.868, 21.704], [3.913, 3.914, 23.053], [5.875, 3.911, 24.392], [5.894, 5.847, 25.739], [3.91, 5.867, 27.087], [7.827, 0.001, 28.425], [1.954, 0.004, 29.773], [1.953, 1.961, 31.112], [0.004, 1.96, 32.451], [0.004, 3.913, 28.43], [1.954, 3.91, 29.774], [1.958, 5.867, 31.106], [0.004, 5.868, 32.45], [3.914, 0.024, 28.444], [5.874, 0.004, 29.774], [5.874, 1.956, 31.118], [3.91, 1.96, 32.452], [3.91, 3.889, 28.45], [5.874, 3.91, 29.775], [5.87, 5.871, 31.112], [3.91, 5.868, 32.451]]}, "superlattice_after_relaxing": {"cell_A": [[7.828, 0.0, 0.0], [0.0, 7.828, 0.0], [0.0, 0.0, 33.127]], "symbols": ["Si", "Ge", "Ge", "Ge", "Si", "Ge", "Ge", "Ge", "Ge", "Ge", "Ge", "Ge", "Si", "Ge", "Ge", "Ge", "Ge", "Ge", "Si", "Si", "Ge", "Ge", "Ge", "Ge", "Ge", "Ge", "Ge", "Ge", "Ge", "Ge", "Ge", "Ge", "Si", "Ge", "Ge", "Ge", "Ge", "Ge", "Ge", "Ge", "Ge", "Ge", "Si", "Si", "Ge", "Ge", "Ge", "Ge", "Si", "Si", "Si", "Si", "Si", "Si", "Si", "Si", "Si", "Si", "Si", "Si", "Si", "Si", "Si", "Si", "Si", "Si", "Si", "Si", "Si", "Ge", "Si", "Si", "Si", "Si", "Si", "Si", "Si", "Si", "Si", "Ge", "Si", "Si", "Si", "Si", "Si", "Si", "Si", "Si", "Si", "Si", "Si", "Si", "Si", "Si", "Si", "Si"], "positions_A": [[7.821, 0.01, 0.695], [1.926, 0.006, 2.097], [1.971, 1.951, 3.558], [7.801, 1.957, 4.972], [7.824, 0.005, 6.363], [1.933, 0.008, 7.755], [1.943, 1.953, 9.204], [7.827, 1.929, 10.658], [7.821, 3.904, 0.693], [1.954, 3.908, 2.121], [1.942, 5.876, 3.534], [7.827, 5.871, 4.997], [7.824, 3.908, 6.364], [1.929, 3.906, 7.762], [1.947, 5.875, 9.198], [7.823, 5.899, 10.664], [3.919, 0.004, 0.694], [5.9, 0.032, 2.121], [5.858, 1.952, 3.557], [3.94, 1.953, 4.921], [3.919, 0.032, 6.341], [5.896, 0.004, 7.761], [5.885, 1.953, 9.204], [3.914, 1.957, 10.616], [3.919, 3.909, 0.691], [5.872, 3.882, 2.145], [5.884, 5.876, 3.534], [3.914, 5.875, 4.942], [3.919, 3.883, 6.342], [5.9, 3.91, 7.768], [5.881, 5.875, 9.198], [3.918, 5.871, 10.621], [7.823, 0.008, 12.069], [1.933, 0.006, 13.462], [1.982, 1.951, 14.924], [7.799, 1.955, 16.317], [7.823, 3.906, 12.07], [1.961, 3.908, 13.488], [1.953, 5.877, 14.9], [7.826, 5.872, 16.344], [3.918, 0.004, 12.054], [5.894, 0.032, 13.485], [5.848, 1.951, 14.921], [3.941, 1.949, 16.306], [3.918, 3.91, 12.055], [5.866, 3.882, 13.51], [5.874, 5.877, 14.899], [3.916, 5.879, 16.329], [7.823, 0.007, 17.714], [1.965, 0.01, 19.026], [1.959, 1.963, 20.367], [0.005, 1.962, 21.702], [0.026, 0.003, 23.024], [1.952, 0.003, 24.392], [1.956, 1.958, 25.741], [0.005, 1.962, 27.091], [-0.006, 3.907, 17.708], [1.967, 3.904, 19.012], [1.963, 5.865, 20.35], [0.007, 5.866, 21.697], [0.002, 3.911, 23.046], [1.952, 3.911, 24.393], [1.932, 5.87, 25.72], [0.004, 5.866, 27.089], [3.92, 0.029, 17.687], [5.863, 0.004, 19.038], [5.869, 1.958, 20.377], [3.909, 1.961, 21.712], [3.888, 7.827, 23.036], [5.876, 0.003, 24.392], [5.871, 1.982, 25.763], [3.909, 1.963, 27.094], [3.922, 3.885, 17.672], [5.862, 3.91, 19.034], [5.865, 5.87, 20.37], [3.908, 5.867, 21.707], [3.912, 3.915, 23.058], [5.876, 3.911, 24.393], [5.895, 5.846, 25.742], [3.909, 5.865, 27.091], [7.828, -0.0, 28.425], [1.952, 0.001, 29.775], [1.948, 1.951, 31.121], [-0.002, 1.932, 32.458], [0.006, 3.914, 28.436], [1.949, 3.912, 29.793], [1.951, 5.876, 31.127], [-0.008, 5.895, 32.469], [3.913, 0.023, 28.447], [5.875, 0.003, 29.771], [5.879, 1.952, 31.115], [3.915, 1.955, 32.434], [3.908, 3.89, 28.463], [5.878, 3.91, 29.78], [5.876, 5.875, 31.112], [3.921, 5.872, 32.444]]}, "run_times": ["r²SCAN+rVV10 relaxation of a strained layer in VASP, 2 runs (32 atoms): 943 to 1,977 s each on 16 vCPUs (AMD EPYC).", "r²SCAN and HSE06 levels of a strained layer in VASP, 2 runs (32 atoms): 521 to 4,697 s each on 16 vCPUs (AMD EPYC).", "r²SCAN levels of a strained layer, without and with spin–orbit coupling, in VASP, 2 runs (32 atoms): 267 to 1,076 s each on 16 vCPUs (AMD EPYC).", "r²SCAN relaxation of the superlattice in VASP (96 atoms): 463 s on 60 vCPUs (AMD EPYC)."]}